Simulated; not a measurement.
{"formula": "C12H11BrN2O", "space_group": "P-1", "property": "effective masses", "method": {"name": "r²SCAN+rVV10 without spin–orbit coupling or phonons, as the bare bands' conductivity masses, averaged over each edge's carriers at 300 K", "program": "The DFT code and BoltzTraP2 26.3.1"}, "notes": ["A carrier's mass is the harmonic mean over directions.", "The distance to the next band is the least at one k-point, among the states within 0.1 eV of the edge.", "Coordinates of k are in the reciprocal axes of the conventional cell.", "The remaining notes are on the crystal's structure and ground state.", "In a crystal of molecules, the gap in r²SCAN+rVV10 was typically 35 to 45% narrower than by G₀W₀ in our tests."], "caution": "Some of these results are doubtful; see the notes after them.", "values": {"electron_mass_mₑ": 2.4, "electron_masses_by_direction_mₑ": {"at 2° from [1−10]": 1.6, "at 10° from c": 2.6, "at 21° from [111]": 3.9}, "electron_density_of_states_mass_mₑ": 2.3, "effective_density_of_conduction_states_at_300_K_per_cm3": 8.7e+19, "conduction_bottom_at": "zone-boundary point k = (0.5, −0.5, 0)", "distance_to_the_next_conduction_band_eV": 0.37, "hole_mass_mₑ": 6.6, "hole_masses_by_direction_mₑ": {"at 17° from the normal to the ac plane": 2.8, "at 20° from c": 13, "at 10° from a": 47}, "hole_density_of_states_mass_mₑ": 7.6, "effective_density_of_valence_states_at_300_K_per_cm3": 5.3e+20, "valence_top_at": "zone-boundary point k = (0.5, 0, −0.5)", "distance_to_the_next_valence_band_eV": 0.13}, "structure": {"cell": {"a": 7.581, "b": 8.906, "c": 8.584, "alpha": 96.39, "beta": 108.57, "gamma": 89.74}, "sites": [["C", "2i", 0.0248, 0.2493, 0.0168], ["C", "2i", 0.0687, 0.1397, 0.892], ["C", "2i", 0.2072, 0.004, 0.7382], ["C", "2i", 0.2443, 0.1157, 0.8689], ["C", "2i", 0.2858, 0.293, 0.5302], ["C", "2i", 0.272, 0.8329, 0.5439], ["C", "2i", 0.3568, 0.4134, 0.652], ["C", "2i", 0.3347, 0.6324, 0.3507], ["C", "2i", 0.407, 0.2095, 0.4668], ["C", "2i", 0.4271, 0.1896, 0.9654], ["C", "2i", 0.402, 0.7533, 0.4749], ["C", "2i", 0.4546, 0.5478, 0.2864], ["H", "2i", 0.0504, 0.3652, -0.0038], ["H", "2i", 0.1128, 0.232, 0.1414], ["H", "2i", 0.1208, 0.7647, -0.0088], ["H", "2i", 0.1383, 0.2648, 0.485], ["H", "2i", 0.1254, 0.7979, 0.4867], ["H", "2i", 0.1868, 0.6036, 0.3064], ["H", "2i", 0.3546, 0.1143, 0.3725], ["H", "2i", 0.425, 0.3118, 0.9612], ["H", "2i", 0.4667, 0.1692, 0.0953], ["H", "2i", 0.4032, 0.453, 0.192], ["H", "2i", 0.4654, 0.8549, 0.0851], ["O", "2i", 0.0229, 0.9629, 0.6862], ["N", "2i", 0.0635, 0.9495, 0.2141], ["N", "2i", 0.3277, 0.9363, 0.6678], ["Br", "2i", 0.1905, 0.5287, 0.7391]], "relaxed_in": "r²SCAN+rVV10", "starting_structure": "a measured one from the Crystallography Open Database"}, "ground_state": {"method": "r²SCAN+rVV10", "program": "dft", "energy_above_hull_meV_per_atom": 306, "magnetic_order": "none"}, "notes_on_the_results": {"notes": ["The remaining notes are on the crystal's structure and ground state.", "Its volume ends 8% smaller than in the measured structure from which it began. The calculation leaves out thermal and zero-point expansion."], "on_the_method": {"known_error": "We have no test on crystals of molecules or on bands as narrow as its holes', whose masses depend strongly on the functional, and whose real carriers often hop as small polarons."}}, "run_times": {"this_property": ["r²SCAN+rVV10 single point with band energies, 5 runs (54 atoms, 3×3×3 k-mesh): from 15 s (bands at 57 k-points) to 38 s (bands at 320 k-points) on 16 vCPUs (AMD EPYC), summing to 2.2 min.", "BoltzTraP2, band interpolation and Boltzmann transport (54 atoms, 4 bands, 381 irreducible k-points): 5 s on 4 vCPUs (AMD EPYC).", "Together these used 36 vCPU-minutes."]}}